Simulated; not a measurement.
{"formula": "Hf2Pd9Bi", "space_group": "P4/mmm", "property": "plasma frequency and Fermi velocity", "method": {"name": "r²SCAN", "program": "The DFT code and BoltzTraP2 26.3.1", "known_error": "In our tests on 28 metals, its plasma frequencies missed the measured ones by 13% in the median and were mostly too high, most of all in the magnets Fe and FeSn, at 1.7 and 2.6 times the measured."}, "notes": ["BoltzTraP2 interpolated the bands from 115 irreducible k-points. The sums over the Fermi surface are at 300 K, without spin–orbit coupling. The plasma frequency is Drude's, unscreened. All electrons are taken to have one mean free path λ, which isn't calculated. Correlations that make electrons heavier are left out."], "structure": {"cell": {"a": 4.011, "c": 12.143}, "sites": [["Hf", "2g", 0, 0, 0.3368], ["Pd", "1c", 0.5, 0.5, 0], ["Pd", "2e", 0, 0.5, 0.5], ["Pd", "2h", 0.5, 0.5, 0.3382], ["Pd", "4i", 0, 0.5, 0.1787], ["Bi", "1a", 0, 0, 0]], "relaxed_in": "r²SCAN", "starting_structure": "a calculated one from the Alexandria database"}, "values": {"plasma_frequency_eV": 2.43, "rms_fermi_velocity_1e5_m_per_s": 3.65, "resistivity_times_mean_free_path_1e-16_ohm_m2": 32.8, "lowest_plasma_frequency_eV": 1.74, "highest_plasma_frequency_eV": 2.71, "resistivity_times_mean_free_path_along_best_axis_1e-16_ohm_m2": 26.5, "resistivity_times_mean_free_path_along_worst_axis_1e-16_ohm_m2": 63.0}, "ground_state": {"method": "r²SCAN", "program": "dft", "energy_above_hull_meV_per_atom": 5, "magnetic_order": "none"}, "notes_on_the_results": {"notes": ["The plasma frequency is 2.71 eV in the ab plane and 1.74 along c, with a root mean square of 2.43. On their own k-mesh, these sums have 0.28 states per eV and atom at the Fermi level.", "The resistivity times λ is 26.5 × 10⁻¹⁶ Ω m² in the ab plane and 63.0 along c, with a harmonic mean of 32.8."]}, "run_times": {"this_property": ["r²SCAN single point with band energies (12 atoms, 256 k-points, bands at 50 k-points): 30 s on 4 vCPUs (AMD EPYC).", "r²SCAN single point with band energies, 2 runs (12 atoms, 256 k-points): 14 s (bands at 115 k-points) and 33 s (bands at 320 k-points) on 16 vCPUs (AMD EPYC).", "BoltzTraP2, band interpolation and Boltzmann transport, 2 runs (12 atoms, 4 bands): 3 s (50 irreducible k-points) and 3 s (115 irreducible k-points) on 4 vCPUs (AMD EPYC).", "Together these used 15 vCPU-minutes."]}}